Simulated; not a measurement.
{"formula": "ScAsS3", "space_group": "Pnma", "property": "point defect", "of": {"defect": "Ge on As's site"}, "method": {"name": "HSE06 supercell at one k-point, with the atoms held where r²SCAN+rVV10 left them after a search in PBEsol, and corrected for its size", "program": "VASP 6.6.1, with our DFT code for the band gap and the permittivities, and pydefect 0.10.1 for the correction"}, "notes": ["Charges from +1 to −1 were calculated, in a supercell of 60 atoms whose images lie 9.5 Å apart. There, at one mean-value k-point, away from Γ, VASP relaxed ten defect structures with PBEsol, and then, with r²SCAN+rVV10, the best at each charge that the defect held. A relaxation stops, often at its first step in the second functional, once it is predicted to gain under 4 meV more in the first or 8 meV in the second, and that gain is counted. One that runs out of steps may have up to 50 meV left. The size correction (after Kumagai and Oba) uses a static permittivity of 14 to 21 by axis.", "Only the nearest neighbours are listed, so longer bonds may be left out."], "caution": "Some of these results are doubtful; see the notes after them.", "structure": {"cell": {"a": 9.532, "b": 3.614, "c": 12.889}, "sites": [["Sc", "4c", 0.1503, 0.25, 0.0364], ["As", "4c", 0.0607, 0.25, 0.639], ["S", "4c", 0.1624, 0.25, 0.478], ["S", "4c", 0.304, 0.25, 0.2062], ["S", "4c", 0.4926, 0.25, 0.6183]], "relaxed_in": "r²SCAN+rVV10", "starting_structure": "a calculated one from the Alexandria database"}, "values": {"host_band_gap_eV": 1.59, "stable_charges": [1, 0, -1], "transition_levels": [{"charges": "+1/0", "above_valence_band_eV": 0.36, "below_conduction_band_eV": 1.23}, {"charges": "0/-1", "above_valence_band_eV": 0.51, "below_conduction_band_eV": 1.08}]}, "ground_state": {"method": "r²SCAN+rVV10", "program": "our DFT code", "energy_above_hull_meV_per_atom": 48, "magnetic_order": "none"}, "notes_on_the_results": {"notes": ["VASP then ran HSE06 on three of the defect's structures and on the perfect cell, with the atoms held. Those are the states that were stable in r²SCAN or might become so, and the hybrid hasn't tested any other charge. The valence-band top is the perfect cell's highest level, moved by r²SCAN's step from its k-point to the true top, and the gap of 1.6 eV is HSE06's by our DFT code.", "As the Fermi level rises through the gap, the defect's charge goes from +1 to 0, then −1. (+1/0) lies 0.36 eV above the valence-band top and 1.23 eV below the conduction-band bottom. (0/−1) lies 0.51 eV above the valence-band top and 1.08 eV below the conduction-band bottom.", "Counting from the valence-band top, the study from r²SCAN+rVV10's energies, in the same gap, has (+1/−1) at 0.35 eV.", "At a charge of −1, it has 3 S at 2.42 to 2.55 Å, where As had 3 S at 2.29 to 2.38 Å. At a charge of 0, with one unpaired electron and 54% of the atoms' spin on one Ge and two S, it has 3 S at 2.35 to 2.45 Å, where As had 3 S at 2.29 to 2.38 Å. At a charge of +1, it has 3 S at 2.35 to 2.49 Å, where As had 3 S at 2.29 to 2.38 Å (of which 1 S is now 3.26 Å away), and lies 1.3 Å off the site, and one S atom has moved 1.1 Å towards the defect's site, and two S have formed a bond of 2.09 Å.", "The charge 0 is stable by only 0.08 eV, which is within this method's error, so it may not be stable at all.", "The remaining notes are on the crystal's structure and ground state.", "At its size, the gap in r²SCAN+rVV10 is typically 20 to 40% too narrow, by our tests, and can be under half the real one."], "on_the_method": {"known_error": "Twenty donors' levels were 0.13 eV from measured ones on average, but the eight deeper than 0.1 eV were 0.3 off and the worst 1.2."}}, "run_times": {"this_property": ["Our DFT code, r²SCAN single point, 2 runs (20 atoms): 14 s (20 k-points) and 29 s (84 k-points) on 4 vCPUs (AMD EPYC).", "Our DFT code, r²SCAN single point with band energies (20 atoms, 20 k-points, bands at 66 k-points): 11 s on 16 vCPUs (AMD EPYC).", "Our DFT code, r²SCAN single point with band energies, 5 runs (20 atoms): from 13 s (20 k-points, bands at 5 k-points) to 19 s (20 k-points, bands at 14 k-points) on 4 vCPUs (AMD EPYC), summing to 83 s.", "Our DFT code, HSE06 single point with band energies (20 atoms, 48 k-points, bands at 2 k-points): 2.0 min on 32 vCPUs (AMD EPYC).", "Our DFT code, r²SCAN DFPT Γ-point phonons, permittivity and Born charges with their ground state (20 atoms, 60 k-points, further k-points of its own for the field's response): 2.6 min on 16 vCPUs (AMD EPYC).", "pydefect, finite-size charge corrections, 14 runs: 2 to 3 s each on 4 vCPUs, summing to 32 s.", "Its runs, timed or not, include those on the perfect crystal, and the semilocal search for the defect's structures."]}}